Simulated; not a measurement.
{"formula": "AgIn5Se4S4", "space_group": "P-42m", "property": "band gap", "method": {"name": "HSE06, without phonons or spin–orbit coupling, but for the values that name the coupling", "program": "dft", "known_error": "In our tests on 80 compounds of Cu or Ag, HSE06 missed the measured gap by 0.35 eV on average, and was usually too narrow."}, "structure": {"cell": {"a": 5.71, "c": 11.484}, "sites": [["Ag", "1a", 0, 0, 0], ["In", "1b", 0.5, 0.5, 0.5], ["In", "4m", 0, 0.5, 0.2566], ["Se", "4n", 0.2755, 0.2755, 0.1227], ["S", "4n", 0.2338, 0.2338, 0.6081]], "relaxed_in": "r²SCAN+rVV10", "starting_structure": "a calculated one, made by putting other elements into a structure from the Materials Project or the Crystallography Open Database and relaxing it with the learned potential PET-OMat"}, "values": {"band_gap_eV": 1.2, "gap_type": "indirect", "valence_top_at": "A", "conduction_bottom_at": "Γ", "least_direct_gap_eV": 1.37, "least_direct_gap_at": "Γ", "band_gap_with_spin_orbit_eV": 1.2}, "ground_state": {"method": "r²SCAN+rVV10", "program": "dft", "energy_above_hull_meV_per_atom": 37, "band_gap_eV": 0.64, "magnetic_order": "none"}, "notes_on_the_results": {"notes": ["Spin–orbit coupling doesn't change the gap in r²SCAN on this structure, and so is taken not to change HSE06's."]}, "run_times": {"this_property": ["HSE06 single point with band energies (14 atoms, 75 k-points, bands at 4 k-points): 73 s on 16 vCPUs (AMD EPYC).", "r²SCAN single point, 2 runs (14 atoms): 11 s (32 k-points) and 23 s (100 k-points) on 4 vCPUs (AMD EPYC).", "r²SCAN single point with band energies (14 atoms, 64 k-points, bands at 59 k-points): 17 s on 16 vCPUs (AMD EPYC).", "r²SCAN single point with band energies (14 atoms, 64 k-points, bands at 14 k-points): 20 s on 4 vCPUs (AMD EPYC).", "r²SCAN+SOC single point with band energies (14 atoms, 75 k-points, with a search for the band edges over many further k-points): 89 s on 16 vCPUs (AMD EPYC).", "Together these used 51 vCPU-minutes.", "Of these, the runs added for a study of the band edges with spin–orbit coupling (methods run: r²SCAN, r²SCAN+SOC) used 32 vCPU-minutes.", "A calculation may also rest on runs that weren't added for it."]}}